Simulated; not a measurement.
{"formula": "HfZrTiNi2Pd2As4", "space_group": "Pm", "property": "electric field gradients and quadrupole couplings", "method": {"name": "r²SCAN", "program": "our DFT code", "known_error": "In our tests on 74 crystals, 83 quadrupole couplings of various elements lay typically 10% from the measured ones, and within 25% four times in five, though small ones can be far off."}, "notes": ["The gradients are for atoms at rest. Vzz is the tensor's principal value of largest size. A coupling is the size of eQVzz/h, for the isotope's tabulated quadrupole moment Q (Stone, IAEA, INDC(NDS)-0833, 2021). A site's number counts its element's sites in the structure's order.", "Spin–orbit coupling is left out, which can move the gradients at and beside Hf. In our tests it moved some heavy elements' by next to nothing, and Bi's in Bi₂Se₃ by over half."], "caution": "Some of these results are doubtful; see the notes after them.", "values": {"sites": {"Hf": {"Vzz_1e21_V_per_m2": -8.75, "asymmetry": 0.2, "isotope": "177Hf", "quadrupole_coupling_size_MHz": 713, "highest_NQR_line_MHz": 152}, "Zr": {"Vzz_1e21_V_per_m2": -5.54, "asymmetry": 0.79, "isotope": "91Zr", "quadrupole_coupling_size_MHz": 23.6, "highest_NQR_line_MHz": 6.45}, "Ti": {"Vzz_1e21_V_per_m2": -0.89, "asymmetry": 0.91, "isotope": "49Ti", "quadrupole_coupling_size_MHz": 5.3, "highest_NQR_line_MHz": 1.03}, "Ni1": {"Vzz_1e21_V_per_m2": 1.24, "asymmetry": 0.78, "isotope": "61Ni", "quadrupole_coupling_size_MHz": 4.88, "highest_NQR_line_MHz": 2.68}, "Ni2": {"Vzz_1e21_V_per_m2": 0.76, "asymmetry": 0.21, "isotope": "61Ni", "quadrupole_coupling_size_MHz": 2.99, "highest_NQR_line_MHz": 1.51}, "Pd1": {"Vzz_1e21_V_per_m2": null}, "Pd2": {"Vzz_1e21_V_per_m2": null}, "As1": {"Vzz_1e21_V_per_m2": 15.6, "asymmetry": 0.71, "Vzz_axis": "at 49° to its shortest bond (to Ni)", "isotope": "75As", "quadrupole_coupling_size_MHz": 118, "highest_NQR_line_MHz": 63.5}, "As2": {"Vzz_1e21_V_per_m2": -1.29, "asymmetry": 0.8, "Vzz_axis": "along b", "isotope": "75As", "quadrupole_coupling_size_MHz": 9.66, "highest_NQR_line_MHz": 5.32}, "As3": {"Vzz_1e21_V_per_m2": 3.56, "asymmetry": 0.46, "Vzz_axis": "towards a neighbouring Pd", "isotope": "75As", "quadrupole_coupling_size_MHz": 26.8, "highest_NQR_line_MHz": 13.9}, "As4": {"Vzz_1e21_V_per_m2": 10.8, "asymmetry": 0.05, "Vzz_axis": "at 13° to its shortest bond (to Ni)", "isotope": "75As", "quadrupole_coupling_size_MHz": 81.0, "highest_NQR_line_MHz": 40.5}}}, "structure": {"cell": {"a": 6.377, "b": 3.792, "c": 7.48, "beta": 91.55}, "sites": [["Hf", "1a", 0, 0, 0], ["Zr", "1b", 0.0724, 0.5, 0.3707], ["Ti", "1a", 0.5018, 0, 0.8692], ["Ni", "1a", 0.3944, 0, 0.2421], ["Ni", "1b", 0.6807, 0.5, 0.1256], ["Pd", "1a", 0.8979, 0, 0.6204], ["Pd", "1b", 0.1848, 0.5, 0.7476], ["As", "1a", 0.3322, 0, 0.5537], ["As", "1a", 0.7642, 0, 0.3005], ["As", "1b", 0.3081, 0.5, 0.0689], ["As", "1b", 0.7616, 0.5, 0.8147]], "relaxed_in": "r²SCAN", "starting_structure": "a calculated one from the Open Quantum Materials Database"}, "ground_state": {"method": "r²SCAN", "program": "our DFT code", "energy_above_hull_meV_per_atom": 22, "magnetic_order": "none"}, "notes_on_the_results": {"notes": ["In 10²¹ V/m², Vzz comes out as −4.09 (asymmetry 0.02) at Pd1 and +2.76 (asymmetry 0.31) at Pd2. That isn't given as a value, since it's what is left of large parts that cancel, on which our codes have disagreed.", "By Löwdin's projections, As1's p orbital along the axis of Vzz holds 1.15 electrons, and the two across it 1.31 each on average; As3's p orbital along the axis of Vzz holds 1.31 electrons, and the two across it 1.32 each on average; As4's p orbital along the axis of Vzz holds 1.22 electrons, and the two across it 1.31 each on average. These counts move charge from anions to cations, so they compare only between sites with like neighbours, and to about 0.03 electron. In our tests an imbalance of under 0.2 electron followed the gradient poorly.", "The gradient at Ni1 and Ni2 is less sure than the known error says. In our repeats of gradients over 0.3 × 10²¹ V/m² that passed our other checks, our DFT code's and VASP's sizes differed by over a quarter at 17 of 48 sites of Ni and 12 of 44 of Ir, against 4% of all others.", "At Hf, Zr, Ti, Ni1 and Ni2, a coarser mesh of k-points may change the gradient by up to a quarter, or by 0.04 × 10²¹ V/m² where it is small.", "Where the asymmetry is near 1, Vzz's sign and axis say little."]}, "run_times": {"this_property": ["Our DFT code, r²SCAN single point with electric field gradients, 2 runs (11 atoms): 30 s (480 k-points) and 56 s (1,008 k-points) on 16 vCPUs (AMD EPYC).", "Our DFT code, r²SCAN single point (11 atoms, 480 k-points): 39 s on 16 vCPUs (AMD EPYC).", "Together these used 33 vCPU-minutes."]}}